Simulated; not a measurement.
{"formula": "SrCu2GaS4", "space_group": "I-42m", "property": "Bader charges", "method": {"name": "r²SCAN, with Bader's analysis of the density", "program": "our DFT code", "known_error": "In our tests on over 100 crystals, our DFT code's and VASP's mean charges of an element differed by 0.01 e in the median, and by about 0.3 e at most, in perchlorates, where our DFT code's match a calculation with all the electrons."}, "notes": ["A Bader charge is not an oxidation state: in a salt it's usually smaller, and in an alloy it also counts how the atoms share the space.", "Our own script averages the atoms' charges, and gives any maximum of the density on a bond between two like atoms of a non-metal or metalloid to those atoms.", "Electrons between the atoms, as in an electride, count as an atom's unless the density has a maximum there."], "caution": "The crystal's structure or ground state is in some doubt; see the notes after the results.", "structure": {"cell": {"a": 6.376, "c": 7.788}, "sites": [["Sr", "2a", 0, 0, 0], ["Cu", "4d", 0, 0.5, 0.25], ["Ga", "2b", 0, 0, 0.5], ["S", "8i", 0.2035, 0.2035, 0.3276]], "relaxed_in": "r²SCAN", "starting_structure": "a calculated one from the Alexandria database"}, "values": {"mean_charges_e": {"Sr": 1.55, "Cu": 0.61, "Ga": 1.31, "S": -1.02}, "mean_basin_volumes_Å3": {"Sr": 17.8, "Cu": 14.6, "Ga": 11.6, "S": 24.9}}, "ground_state": {"method": "r²SCAN", "program": "our DFT code", "energy_above_hull_meV_per_atom": 63, "magnetic_order": "antiferromagnetic", "kind_of_order_is_decided_in_this_method": false}, "notes_on_the_results": {"notes": ["The remaining notes are on the crystal's structure and ground state.", "The magnetic order is undecided, since the lowest states are too close to rank with confidence. Only some starts reach its moments, and DFT often gives such a metal moments that the real one lacks, so this one's may not be real."]}, "run_times": {"this_property": ["Our DFT code, r²SCAN single point with Bader charges (16 atoms, 288 k-points, spin-polarised): 29 s on 16 vCPUs (AMD EPYC)."]}}